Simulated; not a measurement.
{"formula": "BaCa(CO3)2", "space_group": "P2_1/m", "property": "point defect", "of": {"defect": "Li on Ca's site"}, "method": {"name": "DD-RSH-CAM supercell at one k-point, with the atoms held where r²SCAN left them after a search in PBEsol, and corrected for its size", "program": "VASP 6.6.1, with our DFT code for the band gap and the permittivities, and pydefect 0.10.1 for the correction", "known_error": "Four deep acceptors' levels were 0.4 to 1.2 eV deeper than measured."}, "notes": ["Charges from +1 to −1 were calculated, in a supercell of 80 atoms whose images lie 10.3 Å apart. There, at one mean-value k-point, away from Γ, VASP relaxed six defect structures with PBEsol, and then, with r²SCAN, the best at each charge that the defect held. A relaxation stops, often at its first step in the second functional, once it is predicted to gain under 4 meV more in the first or 8 meV in the second, and that gain is counted. One that runs out of steps may have up to 50 meV left. The size correction (after Kumagai and Oba) uses a static permittivity of 7.4 to 9.6 by axis.", "Only the nearest neighbours are listed, so longer bonds may be left out.", "In our tests on nine oxides of Zn, Cd or main-group metals, DD-RSH-CAM's gap was always wider than the measured one, by 0.7 eV on average. So this gap may be too wide, and levels may lie nearer one edge or both than is given.", "The remaining notes are on the crystal's structure and ground state.", "The gap in r²SCAN is typically 20 to 30% too narrow, by our tests."], "caution": "Some of these results are doubtful; see the notes after them.", "values": {"host_band_gap_eV": 9.44, "stable_charges": [0, -1], "further_charges_may_be_stable": true, "transition_levels": [{"charges": "0/-1", "above_valence_band_eV": 2.13, "below_conduction_band_eV": 7.31}]}, "structure": {"cell": {"a": 6.541, "b": 5.249, "c": 8.094, "beta": 106.21}, "sites": [["Ba", "2e", 0.2102, 0.25, 0.3518], ["Ca", "2e", 0.3038, 0.25, 0.8767], ["C", "2e", 0.7478, 0.25, 0.399], ["C", "2e", 0.7531, 0.25, 0.8854], ["O", "2e", 0.64, 0.25, 0.5085], ["O", "2e", 0.9374, 0.25, 0.8638], ["O", "4f", 0.1923, 0.5382, 0.6538], ["O", "4f", 0.3475, 0.5394, 0.1064]], "relaxed_in": "r²SCAN", "starting_structure": "a measured one from the Crystallography Open Database"}, "ground_state": {"method": "r²SCAN", "program": "our DFT code", "energy_above_hull_meV_per_atom": 0, "magnetic_order": "none"}, "notes_on_the_results": {"notes": ["VASP then ran DD-RSH-CAM on three of the defect's structures and on the perfect cell, with the atoms held. Those are the states that were stable in r²SCAN or might become so, and the hybrid hasn't tested any other charge. The valence-band top is the perfect cell's highest level, moved by r²SCAN's step from its k-point to the true top, and the gap of 9.4 eV is DD-RSH-CAM's by our DFT code. DD-RSH-CAM's share of exact exchange falls from 100% at short range to 37% at long range, which is the inverse of the crystal's electronic permittivity, and is half way between at 0.3 Å.", "As the Fermi level rises through the gap, the defect's charge goes from 0 to −1. (0/−1) lies 2.13 eV above the valence-band top and 7.31 eV below the conduction-band bottom. No positive state was found to be stable in the gap (but no starting structure put a second hole into the first one's distortion).", "Counting from the valence-band top, the study from r²SCAN's energies, in HSE06's gap of 6.7 eV, has (0/−1) at 1.63 eV. That puts (0/−1) 5.10 eV below HSE06's conduction-band bottom. That study's energy at a charge of 0 isn't plain r²SCAN's, whose self-interaction tends to spread a carrier. The trapped hole's energy is taken from its orbital, as calculated in the same structure without that carrier.", "At a charge of −1, it has 5 O at 2.01 to 2.41 Å, where Ca had 7 O at 2.31 to 2.50 Å (of which 2 O are now 2.95 to 2.99 Å away), and lies 0.4 Å off the site. At a charge of 0, with one unpaired electron and 60% of the atoms' spin on one O, it has 5 O at 1.92 to 2.41 Å, where Ca had 7 O at 2.31 to 2.50 Å (of which 2 O are now 3.03 Å away), and lies 0.5 Å off the site.", "At a charge of 0, DD-RSH-CAM leaves a force of 3.9 eV/Å, net of any in the perfect cell, on an atom, so that state might gain up to some tenths of an eV by relaxing. With self-interaction taken out, the study in r²SCAN traps a hole 1.63 eV from the valence-band top, at a charge of 0. Methods can differ by half an eV or more on such a carrier, even on one structure."]}, "run_times": {"this_property": ["Our DFT code, r²SCAN DFPT permittivity and Born charges with their ground state (20 atoms, 36 k-points, further k-points of its own for the field's response): 12 s on 16 vCPUs (AMD EPYC).", "Our DFT code, RPA@r²SCAN dielectric matrix at one q-point with its ground state (20 atoms, 2 k-points, 1,113 empty bands, 150 eV screening cutoff): 30 s on 16 vCPUs (AMD EPYC).", "Our DFT code, DD-RSH-CAM single point (20 atoms, 24 k-points): 56 s on 16 vCPUs (AMD EPYC).", "Our DFT code, DD-RSH-CAM's screened stand-in single point with band energies (20 atoms, 24 k-points, bands at 2 k-points): 1.8 min on 16 vCPUs (AMD EPYC).", "Our DFT code, r²SCAN single point (20 atoms, 36 k-points): 9 s on 4 vCPUs (AMD EPYC).", "Our DFT code, HSE06 single point with band energies (20 atoms, 24 k-points, bands at 2 k-points): 53 s on 16 vCPUs (AMD EPYC).", "Our DFT code, r²SCAN single point with band energies (20 atoms, 72 k-points, bands at 4 k-points): 15 s on 4 vCPUs (AMD EPYC).", "Our DFT code, r²SCAN DFPT Γ-point phonons, permittivity and Born charges with their ground state (20 atoms, 36 k-points, further k-points of its own for the field's response): 36 s on 16 vCPUs (AMD EPYC).", "pydefect, finite-size charge corrections, 15 runs: 2 to 3 s each on 4 vCPUs, summing to 31 s.", "Its runs, timed or not, include those on the perfect crystal, and the semilocal search for the defect's structures."]}}